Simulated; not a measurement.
{"formula": "Ce3CuGeS7", "space_group": "P6_3", "property": "Bader charges", "method": {"name": "r²SCAN, with Bader's analysis of the density", "program": "our DFT code", "known_error": "In our tests on over 100 crystals, our DFT code's and VASP's mean charges of an element differed by 0.01 e in the median, and by about 0.3 e at most, in perchlorates, where our DFT code's match a calculation with all the electrons."}, "notes": ["Sites are numbered by element in the order of the structure's list, and are given only where an element's atoms differ by 0.05 e or more.", "A Bader charge is not an oxidation state: in a salt it's usually smaller, and in an alloy it also counts how the atoms share the space.", "Our own script averages the atoms' charges, and gives any maximum of the density on a bond between two like atoms of a non-metal or metalloid to those atoms.", "The remaining notes are on the crystal's structure and ground state.", "r²SCAN leaves the 4f electron of trivalent Ce at the Fermi level, which can make an insulator a metal. A partly filled 4f shell has several states in r²SCAN, and a calculation can end in one that is up to 0.1 eV per atom above the lowest.", "r²SCAN can choose the wrong magnetic order, or give one to a crystal that really has none."], "caution": "The crystal's structure or ground state is in some doubt; see the notes after the results.", "structure": {"cell": {"a": 10.253, "c": 5.893}, "sites": [["Ce", "6c", 0.1285, 0.3569, 0], ["Cu", "2a", 0, 0, 0.032], ["Ge", "2b", "1/3", "2/3", 0.4169], ["S", "2b", "1/3", "2/3", 0.7883], ["S", "6c", 0.0896, 0.249, 0.5203], ["S", "6c", 0.1057, 0.5836, 0.2678]], "relaxed_in": "r²SCAN", "starting_structure": "a calculated one from the Materials Project"}, "values": {"mean_charges_e": {"Ce": 1.91, "Cu": 0.4, "Ge": 1.43, "S": -1.08}, "charges_of_unlike_sites_e": {"S1": -1.04, "S2": -1.15, "S3": -1.02}, "mean_basin_volumes_Å3": {"Ce": 20.0, "Cu": 13.1, "Ge": 12.1, "S": 26.1}}, "ground_state": {"method": "r²SCAN", "program": "our DFT code", "energy_above_hull_meV_per_atom": 0, "magnetic_order": "ferromagnetic", "kind_of_order_is_decided_in_this_method": false}, "notes_on_the_results": {"notes": ["The remaining notes are on the crystal's structure and ground state.", "The magnetic order is undecided, since the runs disagree on how the lowest states rank.", "Beside the open 4f shell of trivalent Ce, the gap in r²SCAN usually opens at the 4f levels, and one of this size was typically a third of HSE06's in our tests."]}, "run_times": {"this_property": ["Our DFT code, r²SCAN single point with Bader charges (24 atoms, 128 k-points, spin-polarised): 12 min on 16 vCPUs (AMD EPYC)."]}}